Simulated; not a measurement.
{"formula": "Hf2Ga3", "space_group": "Fdd2", "property": "surface energy and work function", "of": {"face": "(0 1 0)", "termination": "half a plane of Ga, with Hf at 0.71 Å beneath it as cut"}, "method": {"name": "r²SCAN on a slab", "program": "dft", "known_error": "In our r²SCAN tests, work functions were 0.2 eV too low on average and up to 0.7 (37 faces of 16 crystals), and five elements' mean surface energies within 21% of measurement; compounds' are untested."}, "notes": ["The surface stress is rough: in our test on one face of a metal, it went from 0.8 to 1.9 N/m with the mesh and the thickness.", "The cut leaves half of one plane on each side, and a face that ends in a whole plane can have very different values.", "The cut breaks 27.4 Hf–Ga (2.78 to 3.14 Å), 7.8 Ga–Ga (2.58 to 2.67 Å) and 7.8 Hf–Hf (3.33 Å) bonds per nm², for the two new faces together.", "The slab is bare and stoichiometric. A learned potential (PET-OMat) chose its cut and starting positions, from which r²SCAN relaxed it. A reconstruction may have been missed, and no other thickness was tried.", "The values leave out spin–orbit coupling."], "values": {"surface_energy_J_per_m2": 1.91, "work_function_eV": 4.07, "tensile_surface_stress_averaged_over_directions_N_per_m": 1.9, "outer_atoms_move_out_from_slab_middle_A": {"Ga": 0.05}}, "structure": {"cell": {"a": 9.363, "b": 13.62, "c": 5.449}, "sites": [["Hf", "16b", 0.0689, 0.1977, 0], ["Ga", "8a", 0, 0, 0.1327], ["Ga", "16b", 0.0699, 0.1155, 0.5102]], "relaxed_in": "r²SCAN", "starting_structure": "a measured one from the Crystallography Open Database", "slab": {"atoms": 40, "thickness_A": 13.6, "surface_cell": {"a": 5.45, "b": 9.36, "gamma": 90.0}}}, "ground_state": {"method": "r²SCAN", "program": "dft", "energy_above_hull_meV_per_atom": 0, "magnetic_order": "none"}, "notes_on_the_results": {"notes": ["Another cut of this face gives 1.95 J/m², as the mean of its two sides."]}, "run_times": {"this_property": ["The learned potential PET-OMat, first guess at the structure, which DFT may not use (10 atoms): 14 s on 4 vCPUs (AMD EPYC).", "The learned potential PET-OMat, screening and relaxations of candidate slabs, 4 runs (at most 112 atoms): from 35 s (1 face) to 3.5 min (12 faces) on 16 vCPUs (AMD EPYC), summing to 6.1 min.", "r²SCAN relaxation in a fixed cell, 5 runs (cell with vacuum): from 67 s (30 atoms, 35 k-points, 5 steps) to 1.9 min (40 atoms, 28 k-points, 6 steps) on 16 vCPUs (AMD EPYC), summing to 7.3 min.", "r²SCAN single point, 9 runs: from 22 s (10 atoms, 10×10×10 k-mesh) to 1.8 min (30 atoms, 80 k-points, cell with vacuum) on 16 vCPUs (AMD EPYC), summing to 11 min.", "Together these used 6.6 vCPU-hours.", "These runs were for 5 cuts of its faces together."]}}